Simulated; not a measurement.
{"formula": "TaFe3B2", "space_group": "P6/mmm", "property": "orbital make-up of the electronic states", "method": {"name": "r²SCAN, with Löwdin's projections of the states", "program": "our DFT code", "known_error": "In our tests on 61 crystals, our DFT code and VASP agreed within 0.05 eV on a centre and 1 point on a share nine times in ten, but another choice of orbitals often changes a share by 10 to 60% of itself, and typically moves a centre by 0.1 eV, or by 0.3 for an early metal's d and 0.7 for a metal's p."}, "notes": ["Our DFT code projects the states on free atoms' orbitals, made orthogonal by Löwdin's method, and our own script averages over energy, so counts and shares are approximate.", "A shell's centre is the mean energy of the middle 80% of its filled states, over all its element's atoms, and its marks are the means around their 10% and 90% points. Its count includes its share of the bonds, so a formally empty shell has one too.", "Energies are from the Fermi level, and states are counted down to −12 eV, or −17 for Ta 5d and B 2p. A shell may have gaps between its marks, so its centre is a mean and needn't be a level. Weight in a distant band can pull a mark far out, and the centre too.", "Densities of states are of both spins, and are converged to about 5%, except beside narrow peaks and in dips. Those at the Fermi level are averaged over about 0.1 eV, so beside a steep edge they take in its tail.", "The rest of the states lies in shells that aren't named, such as most elements' outer s, or in no orbital, as between the atoms. Most metals' empty p shells aren't projected on, so their neighbours' counts and shares take in part of that weight.", "These states are calculated without spin–orbit coupling, which would split Ta 5d.", "The remaining notes are on the crystal's structure and ground state.", "r²SCAN puts the magnetic metals Cr, Fe and Co too low in energy beside many of their compounds, so one that has been made can seem unstable, most of all where that element is among its competing phases.", "r²SCAN can give a metal moments that are too large, or that the real one lacks, and can choose the wrong order."], "caution": "The crystal's structure or ground state is in some doubt; see the notes after the results.", "values": {"filled_shells": {"Ta 5d": {"electrons_per_atom": 3.9, "centre_eV": -3.08, "lower_mark_eV": -6.8, "upper_mark_eV": -0.8}, "Fe 3d": {"electrons_per_atom": 6.8, "centre_eV": -2.97, "lower_mark_eV": -5.5, "upper_mark_eV": -0.9}, "B 2p": {"electrons_per_atom": 2.7, "centre_eV": -4.43, "lower_mark_eV": -7.5, "upper_mark_eV": -1.6}}, "states_at_the_fermi_level_per_eV_per_atom": 0.45, "mean_states_per_eV_per_atom_in_ranges_from_the_fermi_level": {"−1.5 to 0 eV": 0.53, "−0.3 to 0 eV": 0.53, "0 to 0.3 eV": 0.6, "0 to 1.5 eV": 0.76}, "shares_at_the_fermi_level_percent": {"Fe 3d": 67, "Ta 5d": 17, "B 2p": 11, "the rest": 5}, "states_at_the_fermi_level_per_eV_per_atom_of_its_element": {"Ta 5d": 0.45, "Fe 3d": 0.6, "B 2p": 0.15}}, "structure": {"cell": {"a": 4.696, "c": 3.209}, "sites": [["Ta", "1a", 0, 0, 0], ["Fe", "3g", 0.5, 0, 0.5], ["B", "2c", "1/3", "2/3", 0]], "relaxed_in": "r²SCAN", "starting_structure": "a calculated one from the Alexandria database"}, "ground_state": {"method": "r²SCAN", "program": "our DFT code", "energy_above_hull_meV_per_atom": 248, "magnetic_order": "antiferromagnetic", "kind_of_order_is_decided_in_this_method": false}, "notes_on_the_results": {"notes": ["Within 1.5 eV of the Fermi level the density of states, per eV and atom and averaged over about 0.1 eV, is highest (1.17) at +0.80 eV. It stays above half of that from +0.12 to +1.48 eV. Within 1.5 eV of the Fermi level it is lowest (0.35) at −1.15 eV.", "The remaining notes are on the crystal's structure and ground state.", "The crystal's relaxation moved far from the starting structure.", "The magnetic order is undecided, since the lowest states are too close to rank with confidence."]}, "run_times": {"this_property": ["Our DFT code, r²SCAN single point with density of states (12 atoms, 486 k-points, 2,560-point k-mesh for the density of states, spin-polarised): 11 s on 16 vCPUs (AMD EPYC)."]}}